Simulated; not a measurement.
{"formula": "BiSbSeBr", "space_group": "R-3m", "property": "Mössbauer parameters", "of": {"nucleus": "121Sb"}, "method": {"name": "r²SCAN+rVV10", "program": "dft", "known_error": "In our tests its isomer shifts missed 16 measured ones by 0.5 mm/s on average, and its quadrupole couplings missed 83 measured ones of various elements, three of them Sb's, by 10% in the median."}, "notes": ["The parameters are for atoms at rest. Velocities are for the γ ray of 37.13 keV. The coupling is eQVzz, for the ground level's tabulated quadrupole moment Q of −543 mb (Stone, IAEA, INDC(NDS)-0833, 2021).", "The isomer shift is against InSb, from the density at the nucleus by a straight line that is fitted to the measured shifts of 16 sites. In our tests that line put InSb itself at +0.47 mm/s, and not at zero. How well it ranks similar crystals hasn't been tested.", "Spin–orbit coupling is left out, which can move the gradients at and beside Bi and Sb. In our tests it moved some heavy elements' by next to nothing, and Bi's in Bi₂Se₃ by over half.", "The remaining notes are on the crystal's structure and ground state.", "Without spin–orbit coupling, the gap in r²SCAN+rVV10 of a compound of Pb, Bi or Po can be far wider than the real one, as it is in PbTe and Bi₂Te₃.", "With spin–orbit coupling a gap in r²SCAN+rVV10 is usually too narrow, so it needn't be nearer the real one than the gap without."], "values": {"sites": {"Sb": {"isomer_shift_mm_per_s": -2.61, "quadrupole_coupling_mm_per_s": 4.88, "Vzz_1e21_V_per_m2": -11.1, "asymmetry": 0, "Vzz_axis": "along c"}}}, "structure": {"cell": {"a": 4.136, "c": 52.639}, "sites": [["Bi", "6c", 0, 0, 0.0565], ["Sb", "6c", 0, 0, 0.1818], ["Se", "6c", 0, 0, 0.3061], ["Br", "6c", 0, 0, 0.4263]], "relaxed_in": "r²SCAN+rVV10", "starting_structure": "a calculated one, made by putting other elements into a structure from the Materials Project or the Crystallography Open Database and relaxing it with the learned potential PET-OMat"}, "ground_state": {"method": "r²SCAN+rVV10", "program": "dft", "energy_above_hull_meV_per_atom": 24, "magnetic_order": "none"}, "notes_on_the_results": {"notes": ["By Löwdin's projections, Sb's valence shell holds 1.82 s and 3.14 p electrons, of which the p orbital along the axis of Vzz holds 1.16 electrons, and the two across it 0.99 each on average. These counts move charge from anions to cations, so they compare only between sites with like neighbours, and to about 0.03 electron. In our tests an imbalance of under 0.2 electron followed the gradient poorly. In a few test crystals an s electron was worth about −19 mm/s of shift, and a p electron +1.", "The remaining notes are on the crystal's structure and ground state.", "Spin–orbit coupling takes the ground state's density of states at the Fermi level from 0.00 to 0.13 per eV per atom."]}, "run_times": {"this_property": ["r²SCAN+rVV10 single point with electric field gradients (8 atoms, 196 k-points): 29 s on 4 vCPUs (Intel Xeon).", "r²SCAN+rVV10 single point (8 atoms, 196 k-points): 38 s on 4 vCPUs (Intel Xeon).", "Together these used 4.5 vCPU-minutes."]}}